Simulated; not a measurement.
{"formula": "YAuAl", "space_group": "P-6m2", "property": "relaxed structure and formation energy", "method": {"name": "r²SCAN", "program": "our DFT code", "known_error": "On alloys and other crystals with few anions or none in our tests, it missed measured formation enthalpies by 0.05 eV per atom and volumes by 1.5% on average. Its competing phases and elements may have used any of our builds. Put on one zero, their energies agreed within 0.13 meV per atom in nine of ten, but about one magnetic run in fifty ended in another state."}, "notes": ["A learned potential took the relaxation's first steps, and DFT finished it. No distortion of lower symmetry was looked for, except any that an order of spins or orbitals brings, so the crystal may be unstable against one.", "The values with spin–orbit coupling rest on a further run, with no atom moved. All the others leave it out. In our tests on six compounds, our DFT code and VASP differed by 0.01 eV per atom on average in the coupling's effect on the formation energy.", "The hull is built from a list of measured and predicted phases of these elements, in the same method. Most of those were relaxed by a learned potential and then loosely by DFT, which in a few left the potential's cell as it was.", "In our tests the cohesive energies of 22 transition metals missed by 0.4 eV per atom on average, and a compound carries its elements' errors in proportion.", "The states at the Fermi level are averaged over about 0.1 eV.", "A label such as Y1 counts that element's sites, in the structure's order.", "The formation energy is relative to hcp Y (ferromagnetic in r²SCAN, unlike the real metal; the moments lower that metal by about 40 meV per Y atom), fcc Au and fcc Al."], "values": {"formation_energy_eV_per_atom": -0.847, "energy_above_hull_meV_per_atom": 38, "cohesive_energy_eV_per_atom": 4.56, "band_gap_eV": 0.0, "states_at_fermi_level_per_eV_per_atom": 0.35, "unenhanced_sommerfeld_coefficient_mJ_per_K2_per_mol_of_atoms": 0.83, "density_g_per_cm3": 8.18, "volume_Å3_per_atom": 21.16, "magnetic_order": "none", "formation_energy_with_spin_orbit_eV_per_atom": -0.878, "band_gap_with_spin_orbit_eV": 0.0, "states_at_fermi_level_with_spin_orbit_per_eV_per_atom": 0.33, "dimensions_of_bonding": 3, "is_polar": false, "nearest_neighbours_Å": {"Au–Al": 2.61, "Y–Al": 3.07, "Y–Au": 3.14}, "neighbours": {"Y1": "6 Au at 3.14 Å, 6 Al at 3.27 Å and 2 Y at 3.60 Å", "Y2": "6 Al at 3.07 Å, 6 Au at 3.19 Å and 2 Y at 3.60 Å", "Au": "3 Al at 2.61 Å and 6 Y (3 at 3.14 and 3 at 3.19 Å)", "Al": "3 Au at 2.61 Å, 6 Y (3 at 3.07 and 3 at 3.27 Å) and 1 Al at 3.23 Å"}, "shortest_distances_of_other_pairs_Å": {"Au–Au": 3.51}, "lowest_mixture_of_other_formulas": [{"formula": "Y3Au4Al4", "space_group": "Immm", "share_of_atoms": 0.458, "formation_energy_eV_per_atom": -0.838, "structure_is_by_analogy": true}, {"formula": "Y3Au2Al4", "space_group": "C2/m", "share_of_atoms": 0.375, "formation_energy_eV_per_atom": -0.749, "structure_is_from": "Alexandria"}, {"formula": "YAu", "space_group": "Cmcm", "share_of_atoms": 0.167, "formation_energy_eV_per_atom": -0.957, "structure_is_from": "the Materials Project"}], "energy_above_that_mixture_meV_per_atom": -23}, "structure": {"cell": {"a": 4.512, "c": 7.201}, "sites": [["Y", "1a", 0, 0, 0], ["Y", "1b", 0, 0, 0.5], ["Au", "2h", "1/3", "2/3", 0.2439], ["Al", "2i", "2/3", "1/3", 0.2755]], "relaxed_in": "r²SCAN", "before_relaxation": {"source": "a calculated one from the Alexandria database", "space_group": "P-6m2", "cell": {"a": 4.547, "c": 7.179}, "sites": [["Y", "1a", 0, 0, 0], ["Y", "1b", 0, 0, 0.5], ["Au", "2h", "1/3", "2/3", 0.2419], ["Al", "2i", "2/3", "1/3", 0.2767]]}}, "notes_on_the_results": {"notes": ["The crystal lies 38 meV per atom above another structure of this formula, one from the Materials Project in space group Pnma. That structure has a formation energy of −0.885 eV per atom and 20.7 Å³ per atom, and is listed with 12 atoms in its primitive cell. On its own mesh of k-points, that structure's gap is zero in r²SCAN. The Materials Project or the COD lists a sample in that space group.", "No lower state came from starting with parallel or opposed spins."]}, "run_times": {"relaxation_and_ground_state": ["The learned potential PET-MAD, first guess at the structure, which DFT may not use (6 atoms): 14 s on 4 vCPUs (Intel Xeon).", "Our DFT code, r²SCAN single point, 12 runs: from 9 s (6 atoms, 320 k-points, light settings) to 65 s (12 atoms, 160 k-points, spin-polarised, light settings) on 4 vCPUs (Intel Xeon), summing to 5.0 min.", "Our DFT code, r²SCAN single point (12 atoms, 256 k-points, spin-polarised, light settings): 28 s on 16 vCPUs (Intel Xeon).", "Our DFT code, r²SCAN relaxation (6 atoms, 405 k-points, 6 steps): 30 s on 4 vCPUs (Intel Xeon).", "Our DFT code, r²SCAN relaxation (6 atoms, 847 k-points, 5 steps): 8 s on 16 vCPUs (Intel Xeon).", "Our DFT code, r²SCAN single point with band energies (6 atoms, 486 k-points, bands at 155 k-points): 24 s on 4 vCPUs (Intel Xeon).", "Our DFT code, r²SCAN single point with density of states (6 atoms, 196 k-points, 1,568-point k-mesh for the density of states): 20 s on 4 vCPUs (Intel Xeon).", "Our DFT code, r²SCAN+SOC single point with density of states (6 atoms, 196 k-points, 1,568-point k-mesh for the density of states): 19 s on 16 vCPUs (Intel Xeon).", "Together these used 41 vCPU-minutes."]}}